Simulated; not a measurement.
{"title": "On InF₃(01-12), one In atom takes 2 CH₃ in exchange for the surface's halide", "sort": "ligand exchange", "process": "A model of a step in thermal atomic layer etching. Materials and reagents are varied systematically, so this pair needn't be a known or workable etch.", "surface": "InF₃(01-12). The reacting atom is one of the top In atoms, chosen for its low coordination. It starts with 6 F as neighbours, of which no F is terminal.", "notation": "Each energy is that of its equation's right side less the left, so it's negative where energy is released. What isn't in square brackets is a gas.", "series": [{"series": "On fluorides and fluorinated surfaces, a metal atom takes 2 CH₃ in exchange for the surface's halide", "what_changes": "the surface", "here": "InF₃(01-12)"}, {"series": "On InF₃(01-12), one In atom takes 2 of an anionic ligand in exchange for the surface's halide", "what_changes": "the ligand", "here": "CH₃"}, {"series": "On InF₃(01-12), one In atom takes one CH₃ after another", "what_changes": "their number", "here": 2}], "method": {"slab": "The slab was cut from the crystal, at r²SCAN+rVV10's lattice, as a stoichiometric and nonpolar one whose ending the learned potential PET-MAD chose. Both its sides were relaxed in r²SCAN+rVV10 before its lowest atoms were held. As it relaxed, the face rebuilt itself, so that its top octahedra share edges in pairs, and none has a terminal F. For this record DFT relaxed all but the 24 held atoms of the slab's 96 (In₂₄F₇₂), in a periodic cell of 11.46 by 11.74 Å at 61° (1.17 nm²) that is 30 Å high.", "dft": "Plane-wave PAW DFT in our DFT code, with a cutoff of 570 eV (around which the plane waves fade out), the Γ point alone, Gaussian smearing of 0.02 eV and a dipole correction. Each gas is one molecule in a box, at the same cutoff. Structures were converged on r²SCAN+rVV10's own forces, to 0.03 eV/Å unless a doubt says otherwise, by our optimiser, in which a learned potential only chooses the next point. Each energy is then a single point with a search for lower electronic states, magnetic ones included. The values in HSE06-D3(BJ), rev-vdW-DF2, RPBE and ωB97M-V are such single points on r²SCAN+rVV10's structures, and not those methods' own minima or saddles. RPBE has no dispersion term, so can put a state that dispersion binds, as it does a large adsorbed molecule, far too high.", "search": "Each changed surface was searched with the potential PET-MAD-S 1.6, learned from r²SCAN without spin, with D3(BJ) added, in 144 to 576 relaxations from random starts, short hot dynamics, ligands placed anew and hops of anions. Only forms in which every ligand is whole and bonded to the reacting atom, and no other metal atom has moved by over 1.6 Å, were counted. Those counts include a deeper search, from new starts and with more moves of anions, for the surface with 2 CH₃ on its In atom and 2 F fewer and the surface without its In atom and 3 F. The vacancy was also searched without the limit on moves, which found nothing over 0.1 eV below the given form. More starts were then made from these states' forms and their relatives' (with other ligands, or more or fewer, on this slab or a like one), and most were first relaxed and ranked with a second learned potential. Such a start led DFT to the given form of [the surface without its In atom and 3 F]. This record's counts and times leave out that ranking, and the starts that weren't kept. Molecules' shapes and spins were searched with the learned potential OrbMol-v2. DFT relaxed the lowest one or few of each, and its own lowest is given. A lower form may exist.", "crystal": "The bulk crystal is InF₃ in the space group R-3c, relaxed in r²SCAN+rVV10, with a 5×5×5 mesh of k-points."}, "known_errors": ["This sort missed our check against the temperatures at which chlorosilanes and TiCl₄ begin to etch fluoride powders, which tests only an order. Over 17 cases, the energy of an atom's whole removal from one flat face in r²SCAN+rVV10 put 28 of 38 like pairs (74%) in the measured order, where the mark was 75% and chance gives 50%. Those cases rest on seven slabs, and no other ligand or sort of surface was tested.", "A search with twice the effort and another seed led DFT to a form of one of the changed surfaces over 0.1 eV lower in 11 of 46 repeated cases (by up to 1.33 eV). Those repeats were made without any deeper search. On halides, slabs with 1.5 to 2.1 times the atoms changed 12 cases' energies by 0.076 eV on average (2.1% of their mean size), and by at most 0.22. VASP, on the same structures and where it found the same total moments, changed 26 cases' energies by 0.035 eV on average (1.3% of their mean size), and by at most 0.18. A finer k-mesh changed 24 cases' energies by 0.007 eV on average (0.2% of their mean size), and by at most 0.08.", "With two or more ligands on the atom, one search alone can miss a far lower form. ", "Molecules and crystals passed our check of the changes between like cases, against measured or tabulated enthalpies, which include the vibrations that these energies lack. r²SCAN+rVV10's mean errors, with their shares of the enthalpies' mean size, were 0.17 eV (5%) for 19 sublimations of halides, 0.10 eV (9%) for 13 gaseous dimers and adducts, 0.31 eV (33%) for 9 gas reactions that each exchange two to four F for Cl (half of it from InF₃ alone) and 0.33 eV (35%) for 4 reactions that form gaseous acetylacetonates. In the first two groups its values mostly lie above the enthalpies. On r²SCAN+rVV10's structures the four shares were 4, 8, 50 and 52% in HSE06-D3(BJ); 11, 10, 39 and 46% in rev-vdW-DF2; 43, 42, 41 and 53% in RPBE; 4, 5, 35 and 24% in ωB97M-V.", "Energies are electronic ones, extrapolated to no smearing, with no zero-point, thermal or entropy terms and no spin–orbit coupling. They hold for this slab and coverage, and the slab's size wasn't varied for this case.", "These are differences between minima. No barrier was calculated, nor any decomposition of the ligands, and each gas is the one written molecule, though some would condense or form larger ones."], "values": [{"quantity": "energy to take up the last ligand from its acid", "definition": "[the surface with 1 CH₃ on its In atom and 1 F fewer] + CH₄ → [the surface with 2 CH₃ on its In atom and 2 F fewer] + HF", "eV": {"r²SCAN+rVV10": 1.82, "HSE06-D3(BJ)": 1.78, "rev-vdW-DF2": 1.62, "RPBE": 2.19, "ωB97M-V": 1.77}, "agreement": "The 4 methods with dispersion agree on the sign, and span 0.20 eV, or 11% of r²SCAN+rVV10's value. RPBE, without dispersion, has the same sign as r²SCAN+rVV10."}, {"quantity": "energy for the atom to leave with its ligands", "definition": "[the surface with 2 CH₃ on its In atom and 2 F fewer] → [the surface without its In atom and 3 F] + InF(CH₃)₂", "eV": {"r²SCAN+rVV10": 2.7, "HSE06-D3(BJ)": 2.26, "rev-vdW-DF2": 2.08, "RPBE": 0.2, "ωB97M-V": 2.5}, "agreement": "The 4 methods with dispersion agree on the sign, and span 0.62 eV, or 23% of r²SCAN+rVV10's value. RPBE, without dispersion, has the same sign as r²SCAN+rVV10."}, {"quantity": "energy for the atom to leave as its plain halide", "definition": "[the starting surface] → [the surface without its In atom and 3 F] + InF₃", "eV": {"r²SCAN+rVV10": 4.86, "HSE06-D3(BJ)": 4.41, "rev-vdW-DF2": 3.85, "RPBE": 2.49, "ωB97M-V": 4.68}, "agreement": "The 4 methods with dispersion agree on the sign, and span 1.01 eV, or 21% of r²SCAN+rVV10's value. RPBE, without dispersion, has the same sign as r²SCAN+rVV10."}, {"quantity": "energy of the whole removal from this site", "definition": "[the starting surface] + 2 CH₄ → [the surface without its In atom and 3 F] + InF(CH₃)₂ + 2 HF", "eV": {"r²SCAN+rVV10": 6.22, "HSE06-D3(BJ)": 5.5, "rev-vdW-DF2": 5.05, "RPBE": 3.8, "ωB97M-V": 5.87}, "agreement": "The 4 methods with dispersion agree on the sign, and span 1.17 eV, or 19% of r²SCAN+rVV10's value. RPBE, without dispersion, has the same sign as r²SCAN+rVV10."}, {"quantity": "energy of the whole removal from the bulk crystal", "definition": "[one In atom's share of the bulk crystal] + 2 CH₄ → InF(CH₃)₂ + 2 HF", "eV": {"r²SCAN+rVV10": 5.03, "HSE06-D3(BJ)": 4.42, "rev-vdW-DF2": 4.14, "RPBE": 3.25, "ωB97M-V": 4.7}, "agreement": "The 4 methods with dispersion agree on the sign, and span 0.89 eV, or 18% of r²SCAN+rVV10's value. RPBE, without dispersion, has the same sign as r²SCAN+rVV10."}, {"quantity": "dimerisation energy of the product", "definition": "2 InF(CH₃)₂ → (InF(CH₃)₂)₂", "eV": {"r²SCAN+rVV10": -2.12, "HSE06-D3(BJ)": -1.92, "rev-vdW-DF2": -1.79, "RPBE": -1.38, "ωB97M-V": -2.04}, "agreement": "The 4 methods with dispersion agree on the sign, and span 0.33 eV, or 16% of r²SCAN+rVV10's value. RPBE, without dispersion, has the same sign as r²SCAN+rVV10."}], "notes": ["In the search for the surface with 2 CH₃ on its In atom and 2 F fewer, the learned potential met a form 1.76 eV below its own lowest, in which a ligand broke up or bonded to another atom than a metal's, and which DFT didn't calculate. That form was passed over, so the state may be metastable.", "With 2 CH₃, a ligand is mainly bonded to a neighbouring In atom."], "states": {"about": "All of these are r²SCAN+rVV10's, unless a key names another method. An atom's number is its place in the cell, and a bonded neighbour is any atom within about 1.3 times the sum of the covalent radii. A slab's gap and edges are those of the whole thin slab at its k-points, surface states and underside included, so they aren't the material's own. Where a molecule has no bound empty level, its LUMO is a state of its box. The dipole is the whole cell's, and is positive where its positive end is on top. Numbers differ from state to state. Positions are those of the reacting atom, its ligands and their bonded neighbours, or of the atoms around a vacancy, with the vacuum along +z.", "each": [{"state": "the starting surface", "formula": "In₂₄F₇₂", "bonded_neighbours_Å": {"In22": "F41 2.08, F42 2.08, F74 2.09, F86 2.09, F88 2.10, F91 2.13"}, "bonds_that_tie_it_to_the_surface_Å": {"In22": [2.08, 2.08, 2.09, 2.09, 2.1, 2.13]}, "bader_charges_e": {"In22": 2.23}, "gap_eV": {"r²SCAN+rVV10": 4.75, "HSE06-D3(BJ)": 6.19}, "band_edges_from_the_vacuum_eV": {"r²SCAN+rVV10": {"highest_filled": -9.62, "lowest_empty": -4.87}, "HSE06-D3(BJ)": {"highest_filled": -10.73, "lowest_empty": -4.55}}, "dipole_e_Å": -0.01, "positions_Å": "In22 2.01 -0.08 14.93; F41 0.46 1.10 15.64; F42 1.37 0.62 13.08; F74 3.32 1.38 15.64; F86 3.42 -1.03 13.72; F88 0.45 -1.48 14.90; F91 3.22 -1.28 16.20"}, {"state": "the surface with 1 CH₃ on its In atom and 1 F fewer", "formula": "In₂₄CH₃F₇₁", "other_starts_relaxed_by_dft_lie_higher_by_eV": [0.29, 0.35, 0.49], "bonded_neighbours_Å": {"In22": "F42 2.11, F41 2.13, F87 2.19, F90 2.20, F74 2.23, C96 2.14"}, "bonds_that_tie_it_to_the_surface_Å": {"In22": [2.11, 2.13, 2.19, 2.2, 2.23]}, "ligands'_bonds_to_metal_atoms_Å": ["CH₃: C96–In22 2.14"], "rise_from_its_starting_place_Å": 0.25, "bader_charges_e": {"In22": 1.91, "C96": -0.35, "sum over the ligands": -0.32}, "gap_eV": {"r²SCAN+rVV10": 2.53, "HSE06-D3(BJ)": 3.42}, "dipole_e_Å": 0.08}, {"state": "the surface with 2 CH₃ on its In atom and 2 F fewer", "formula": "In₂₄C₂H₆F₇₀", "other_starts_relaxed_by_dft_lie_higher_by_eV": [0.02, 0.02, 0.03], "bonded_neighbours_Å": {"In22": "F42 2.10, F41 2.14, F87 2.19, F74 2.23, C95 2.14"}, "bonds_that_tie_it_to_the_surface_Å": {"In22": [2.1, 2.14, 2.19, 2.23]}, "ligands'_bonds_to_metal_atoms_Å": ["CH₃: C95–In22 2.14", "CH₃: C99–In22 2.75, C99–In24 2.12"], "rise_from_its_starting_place_Å": 0.38, "bader_charges_e": {"In22": 1.84, "C95": -0.34, "C99": -0.41, "sum over the ligands": -0.55}, "gap_eV": {"r²SCAN+rVV10": 2.38, "HSE06-D3(BJ)": 3.21}, "band_edges_from_the_vacuum_eV": {"r²SCAN+rVV10": {"highest_filled": -7.23, "lowest_empty": -4.85}, "HSE06-D3(BJ)": {"highest_filled": -7.75, "lowest_empty": -4.54}}, "dipole_e_Å": -0.05, "positions_Å": "In22 1.48 0.40 15.31; In24 4.63 -2.99 14.76; F41 -0.18 1.64 15.88; F42 1.49 0.71 13.23; F74 3.15 1.85 15.56; F87 0.22 -1.22 14.55; C95 1.67 -0.46 17.26; H96 0.73 -0.29 17.80; H97 1.85 -1.52 17.14; H98 2.49 0.02 17.79; C99 3.64 -1.13 14.56; H100 4.07 -0.54 13.75; H101 3.75 -0.63 15.52; H102 2.63 -1.46 14.33"}, {"state": "CH₄", "formula": "CH₄", "bonded_neighbours_Å": {"H1": "C2 1.09"}, "bader_charges_e": {"H1": -0.01, "C2": 0.02}}, {"state": "HF", "formula": "HF", "bonded_neighbours_Å": {"H1": "F2 0.92"}, "bader_charges_e": {"H1": 0.72, "F2": -0.72}}, {"state": "the surface without its In atom and 3 F", "formula": "In₂₃F₆₉", "other_starts_relaxed_by_dft_lie_higher_by_eV": [0.22, 0.49, 0.71, 0.75], "bonded_neighbours_Å": {"F41": "In21 2.05, In8 2.10", "In21": "F40 1.93, F34 2.05, F41 2.05, F81 2.09, F69 2.09", "F40": "In21 1.93", "F84": "In9 2.07, In23 2.17", "F72": "In20 2.10, In17 2.14", "In23": "F59 2.07, F75 2.09, F68 2.10, F87 2.10, F74 2.15, F84 2.17", "F87": "In23 2.10, In9 2.14", "In9": "F84 2.07, F77 2.09, F82 2.10, F88 2.10, F43 2.10, F87 2.14"}, "gap_eV": {"r²SCAN+rVV10": 3.93, "HSE06-D3(BJ)": 5.39}, "dipole_e_Å": -0.36, "positions_Å": "In9 -5.19 -0.58 14.92; In21 -0.12 1.24 14.42; In23 -7.16 -3.26 14.96; F40 -0.06 1.31 16.34; F41 1.30 0.51 13.12; F72 3.00 3.24 15.85; F84 -6.94 -1.30 14.07; F87 -6.02 -2.05 16.24"}, {"state": "InF(CH₃)₂", "formula": "InC₂H₆F", "bonded_neighbours_Å": {"In1": "F2 1.98, C7 2.13, C3 2.13"}, "bader_charges_e": {"In1": 1.41, "F2": -0.77, "C3": -0.36, "C7": -0.36}, "homo_lumo_gap_eV": {"r²SCAN+rVV10": 5.3, "HSE06-D3(BJ)": 5.99}, "positions_Å": "In1 8.03 7.72 8.45; F2 7.03 6.17 7.73; C3 8.30 7.35 10.53; H4 8.88 6.43 10.64; H5 8.81 8.16 11.04; H6 7.32 7.19 10.98; C7 8.36 9.04 6.80; H8 8.99 9.89 7.06; H9 8.83 8.46 6.00; H10 7.40 9.39 6.45"}, {"state": "InF₃", "formula": "InF₃", "bonded_neighbours_Å": {"In1": "F4 1.92, F3 1.92, F2 1.92"}, "bader_charges_e": {"In1": 2.05, "F4": -0.68}}, {"state": "(InF(CH₃)₂)₂", "formula": "In₂C₄H₁₂F₂", "bonded_neighbours_Å": {"In1": "C3 2.13, C7 2.13, F2 2.15, F12 2.15", "In11": "C13 2.13, C17 2.13, F12 2.15, F2 2.15"}, "bader_charges_e": {"In1": 1.48, "In11": 1.47, "F12": -0.79, "C17": -0.36}}]}, "run_times": ["r²SCAN+rVV10 relaxation in our DFT code, with the learned potential PET-MAD choosing the steps, 19 runs (92 to 102 atoms): 27 to 92 s each on 16 vCPUs (AMD EPYC, AMD EPYC 9755).", "r²SCAN+rVV10 single point in our DFT code, with a search for lower electronic states, 19 runs (92 to 102 atoms): 34 to 118 s each on 16 vCPUs (AMD EPYC, AMD EPYC 9755, Intel Xeon).", "search for low forms with the learned potential PET-MAD and D3(BJ), 7 runs (92 to 102 atoms): 863 to 4,858 s each on 16 vCPUs (AMD EPYC).", "search for low forms with the learned potential PET-MAD and D3(BJ) (96 atoms): 1,426 s on 32 vCPUs (AMD EPYC).", "rev-vdW-DF2 single point in our DFT code, with a search for lower electronic states, 5 runs (92 to 102 atoms): 29 to 76 s each on 16 vCPUs (AMD EPYC, AMD EPYC 9755, Intel Xeon).", "RPBE single point in our DFT code, with a search for lower electronic states, 5 runs (92 to 102 atoms): 19 to 92 s each on 16 vCPUs (AMD EPYC, AMD EPYC 9755, Intel Xeon).", "HSE06-D3(BJ) single point in our DFT code, with a search for lower electronic states, 3 runs (92 to 99 atoms): 15 to 16 s each on one H200.", "ωB97M-V single point in our DFT code, with a search for lower electronic states, 3 runs (92 to 99 atoms): 20 to 52 s each on one H200.", "HSE06-D3(BJ) single point in our DFT code, with a search for lower electronic states (102 atoms): 180 s on 16 vCPUs (AMD EPYC).", "ωB97M-V single point in our DFT code, with a search for lower electronic states (102 atoms): 1,284 s on 16 vCPUs (AMD EPYC 9755).", "search for a molecule's low forms with the learned potential OrbMol-v2, 5 runs (2 to 19 atoms): 12 to 73 s each on 8 vCPUs (AMD EPYC).", "r²SCAN+rVV10 relaxation of a molecule in our DFT code, with the learned potential OrbMol-v2 choosing the steps, 5 runs (2 to 20 atoms): 12 to 57 s each on 16 vCPUs (AMD EPYC).", "r²SCAN+rVV10 single point of a molecule in our DFT code, with a search for lower electronic states, 4 runs (2 to 10 atoms): 32 to 58 s each on 8 vCPUs (AMD EPYC).", "rev-vdW-DF2 single point of a molecule in our DFT code, with a search for lower electronic states, 4 runs (2 to 10 atoms): 18 to 43 s each on 8 vCPUs (AMD EPYC).", "RPBE single point of a molecule in our DFT code, with a search for lower electronic states, 4 runs (2 to 10 atoms): 9 to 28 s each on 8 vCPUs (AMD EPYC).", "HSE06-D3(BJ) single point of a molecule in our DFT code, with a search for lower electronic states, 4 runs (2 to 10 atoms): 19 to 63 s each on 8 vCPUs (AMD EPYC).", "ωB97M-V single point of a molecule in our DFT code, with a search for lower electronic states, 3 runs (2 to 5 atoms): 58 to 72 s each on 8 vCPUs (AMD EPYC).", "HSE06-D3(BJ) single point in our DFT code, with a search for lower electronic states (92 atoms): 12 s on one H100.", "ωB97M-V single point in our DFT code, with a search for lower electronic states (92 atoms): 25 s on one H100.", "a run of our DFT code that needed more memory (10 atoms): 86 s on 8 vCPUs (AMD EPYC).", "ωB97M-V single point of a molecule in our DFT code, with a search for lower electronic states, 2 runs (10 to 20 atoms): 16 to 21 s each on one H200.", "r²SCAN+rVV10 single point of a molecule in our DFT code, with a search for lower electronic states (20 atoms): 46 s on 16 vCPUs (AMD EPYC).", "rev-vdW-DF2 single point of a molecule in our DFT code, with a search for lower electronic states (20 atoms): 30 s on 16 vCPUs (AMD EPYC).", "RPBE single point of a molecule in our DFT code, with a search for lower electronic states (20 atoms): 28 s on 16 vCPUs (AMD EPYC).", "HSE06-D3(BJ) single point of a molecule in our DFT code, with a search for lower electronic states (20 atoms): 10 s on one H200.", "r²SCAN+rVV10 single point of the bulk crystal in our DFT code, with a search for lower electronic states (8 atoms): 4 s on 16 vCPUs (AMD EPYC).", "rev-vdW-DF2 single point of the bulk crystal in our DFT code, with a search for lower electronic states (8 atoms): 5 s on 16 vCPUs (AMD EPYC).", "RPBE single point of the bulk crystal in our DFT code, with a search for lower electronic states (8 atoms): 4 s on 16 vCPUs (AMD EPYC).", "HSE06-D3(BJ) single point of the bulk crystal in our DFT code, with a search for lower electronic states (8 atoms): 83 s on 16 vCPUs (AMD EPYC).", "ωB97M-V single point of the bulk crystal in our DFT code, with a search for lower electronic states (8 atoms): 22 s on one H200."]}